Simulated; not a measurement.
{"material": "amorphous Zr₀.₆Sn₀.₄O₂ on GaN", "family": "amorphous insulators on GaN and silicon carbide", "design": {"channel": "GaN", "host": "Zr", "guest": "Sn", "share": 0.4, "nitrogen": 0}, "what": "one periodic stack of amorphous Zr₀.₆Sn₀.₄O₂ and GaN(0001), with two interfaces", "formula": "Ga120Sn14Zr21H18N120O79", "method": "Quenched from the melt with the learned potential PET-MAD, and partly relaxed in r²SCAN with the channel's inner planes held. The barriers use this stack's line-up, HSE06 edges for the channel, and dielectric-dependent PBE0 edges for the vibrating glass. The channel is two mirrored halves, whose backs are capped with hydrogen and face each other across a gap.", "check_against_measurements": {"summary": "Barriers for holes were compared with 18 photoemission values from three groups, mostly of simple oxides on GaN. A change of insulator within one group's values was 0.63 eV off, against 1.03 eV for predicting no change, but among the metal oxides alone it was hardly better than predicting no change. Barriers for electrons failed the same check (1.6 eV off, no better than no change), and oxynitrides, the interface's own dipole and the other properties are unchecked.", "properties": {"barrier for holes": {"bar": "missed, with an error in a change of 0.63 eV, where 0.5 was allowed and predicting no change gives 1.03", "least_change_taken_as_resolved": "0.65 eV"}}, "failed": {"barrier for electrons": "an error in a change of 1.63 eV, against a bar of 0.50 and 1.60 for predicting no change"}}, "known_limit": "Against 12 measured cases on GaN and SiC, ten of this method's conduction edges were within about 0.8 eV, as often high as low. MgO's was about 3 eV too low, and that of an oxide of Al and Ti 1.5 eV too high. So a change in the barrier for electrons between insulators was no better than predicting none.", "caveats": ["By our own rule, a cell is partly crystallised if its cations' strongest Bragg peak is over half a perfect crystal's. Glassy ones have 0.15 to 0.4 of it, and some lie between.", "The hybrid's gaps of these glasses can miss those of real films by about 2 eV either way. Silica's is 9.9 eV against a measured 8.9 (Afanas'ev and Stesmans, 2000), and MgO's barriers on GaN are 2.3 eV for holes and 0.1 for electrons, against a measured 1.2 and 2.8 (Supardan and colleagues, 2019)."], "against_photoemission": "This very pair wasn't compared. In the check's ZrO₂ on GaN, the insulator's conduction edge over the channel's valence edge is 0.32 eV below one group's measured value, and the barrier for holes is 0.75 eV above one group's measured value. This design may miss by another amount.", "quench_ps": 13.8, "partly_crystallised": false, "strongest_bragg_peak_of_the_cations": 0.407, "barriers_ev": {"electrons": 0.29, "holes": 1.187}, "r2scan_gap_at_one_k_point_ev": 2.268, "largest_force_left_ev_angstrom": 0.041, "structure_from_learned_potential": {"lattice_angstrom": [[9.567, 5.524, 0.0], [-9.567, 5.524, 0.0], [0.0, 0.0, 44.228]], "sites_fractional": [["Ga", 0.005, 0.503, 0.633], ["Ga", 0.169, 0.8351, 0.6362], ["Ga", 0.0025, 0.0057, 0.6365], ["Ga", 0.1667, 0.3351, 0.6325], ["Ga", 0.34, 0.6721, 0.6353], ["Ga", 0.3354, 0.1708, 0.6333], ["Ga", 0.501, 0.5016, 0.633], ["Ga", 0.6701, 0.8342, 0.6355], ["Ga", 0.5031, 0.0016, 0.6351], ["Ga", 0.6686, 0.3347, 0.6328], ["Ga", 0.8322, 0.6641, 0.6352], ["Ga", 0.8329, 0.1706, 0.6341], ["N", 0.1721, 0.6713, 0.6203], ["N", 0.3349, 0.002, 0.6208], ["N", 0.1687, 0.1686, 0.6191], ["N", 0.3343, 0.5038, 0.6197], ["N", 0.5047, 0.8364, 0.6201], ["N", 0.502, 0.3357, 0.6191], ["N", 0.668, 0.6684, 0.6196], ["N", 0.8344, 0.0025, 0.6207], ["N", 0.666, 0.1659, 0.6191], ["N", 0.8378, 0.5021, 0.619], ["N", 0.0011, 0.8354, 0.6222], ["N", 0.0009, 0.3353, 0.6189], ["Ga", 0.1678, 0.6677, 0.5761], ["Ga", 0.3336, 0.9998, 0.5763], ["Ga", 0.1665, 0.1663, 0.5756], ["Ga", 0.3334, 0.501, 0.5757], ["Ga", 0.5009, 0.8338, 0.5762], ["Ga", 0.5002, 0.3335, 0.5753], ["Ga", 0.6672, 0.6674, 0.5759], ["Ga", 0.8334, 0.0001, 0.5765], ["Ga", 0.6664, 0.166, 0.5756], ["Ga", 0.834, 0.5006, 0.5755], ["Ga", 0.0003, 0.8338, 0.577], ["Ga", 0.9997, 0.3334, 0.5753], ["N", 0.0, 0.5, 0.5612], ["N", 0.1667, 0.8333, 0.5612], ["N", 0.0, 0.0, 0.5612], ["N", 0.1667, 0.3333, 0.5612], ["N", 0.3333, 0.6667, 0.5612], ["N", 0.3333, 0.1667, 0.5612], ["N", 0.5, 0.5, 0.5612], ["N", 0.6667, 0.8333, 0.5612], ["N", 0.5, 0.0, 0.5612], ["N", 0.6667, 0.3333, 0.5612], ["N", 0.8333, 0.6667, 0.5612], ["N", 0.8333, 0.1667, 0.5612], ["Ga", 0.0, 0.5, 0.5169], ["Ga", 0.1667, 0.8333, 0.5169], ["Ga", 0.0, 0.0, 0.5169], ["Ga", 0.1667, 0.3333, 0.5169], ["Ga", 0.3333, 0.6667, 0.5169], ["Ga", 0.3333, 0.1667, 0.5169], ["Ga", 0.5, 0.5, 0.5169], ["Ga", 0.6667, 0.8333, 0.5169], ["Ga", 0.5, 0.0, 0.5169], ["Ga", 0.6667, 0.3333, 0.5169], ["Ga", 0.8333, 0.6667, 0.5169], ["Ga", 0.8333, 0.1667, 0.5169], ["N", 0.1667, 0.6667, 0.5025], ["N", 0.3333, 1.0, 0.5025], ["N", 0.1667, 0.1667, 0.5025], ["N", 0.3333, 0.5, 0.5025], ["N", 0.5, 0.8333, 0.5025], ["N", 0.5, 0.3333, 0.5025], ["N", 0.6667, 0.6667, 0.5025], ["N", 0.8333, 1.0, 0.5025], ["N", 0.6667, 0.1667, 0.5025], ["N", 0.8333, 0.5, 0.5025], ["N", 0.0, 0.8333, 0.5025], ["N", 1.0, 0.3333, 0.5025], ["Ga", 0.1667, 0.6667, 0.4582], ["Ga", 0.3333, 1.0, 0.4582], ["Ga", 0.1667, 0.1667, 0.4582], ["Ga", 0.3333, 0.5, 0.4582], ["Ga", 0.5, 0.8333, 0.4582], ["Ga", 0.5, 0.3333, 0.4582], ["Ga", 0.6667, 0.6667, 0.4582], ["Ga", 0.8333, 1.0, 0.4582], ["Ga", 0.6667, 0.1667, 0.4582], ["Ga", 0.8333, 0.5, 0.4582], ["Ga", 0.0, 0.8333, 0.4582], ["Ga", 1.0, 0.3333, 0.4582], ["N", 0.0, 0.5, 0.4437], ["N", 0.1667, 0.8333, 0.4437], ["N", 0.0, 0.0, 0.4437], ["N", 0.1667, 0.3333, 0.4437], ["N", 0.3333, 0.6667, 0.4437], ["N", 0.3333, 0.1667, 0.4437], ["N", 0.5, 0.5, 0.4437], ["N", 0.6667, 0.8333, 0.4437], ["N", 0.5, 0.0, 0.4437], ["N", 0.6667, 0.3333, 0.4437], ["N", 0.8333, 0.6667, 0.4437], ["N", 0.8333, 0.1667, 0.4437], ["Ga", 0.0, 0.5, 0.3995], ["Ga", 0.1667, 0.8333, 0.3995], ["Ga", 0.0, 0.0, 0.3995], ["Ga", 0.1667, 0.3333, 0.3995], ["Ga", 0.3333, 0.6667, 0.3995], ["Ga", 0.3333, 0.1667, 0.3995], ["Ga", 0.5, 0.5, 0.3995], ["Ga", 0.6667, 0.8333, 0.3995], ["Ga", 0.5, 0.0, 0.3995], ["Ga", 0.6667, 0.3333, 0.3995], ["Ga", 0.8333, 0.6667, 0.3995], ["Ga", 0.8333, 0.1667, 0.3995], ["N", 0.1667, 0.6667, 0.385], ["N", 0.3333, 1.0, 0.385], ["N", 0.1667, 0.1667, 0.385], ["N", 0.3333, 0.5, 0.385], ["N", 0.5, 0.8333, 0.385], ["N", 0.5, 0.3333, 0.385], ["N", 0.6667, 0.6667, 0.385], ["N", 0.8333, 1.0, 0.385], ["N", 0.6667, 0.1667, 0.385], ["N", 0.8333, 0.5, 0.385], ["N", 0.0, 0.8333, 0.385], ["N", 1.0, 0.3333, 0.385], ["H", 0.3333, 1.0, 0.362], ["H", 0.1667, 0.1667, 0.362], ["H", 0.3333, 0.5, 0.362], ["H", 0.5, 0.8333, 0.362], ["H", 0.6667, 0.6667, 0.362], ["H", 0.6667, 0.1667, 0.362], ["H", 0.8333, 0.5, 0.362], ["H", 0.0, 0.8333, 0.362], ["H", 1.0, 0.3333, 0.362], ["Ga", 0.9985, 0.4958, 0.0012], ["Ga", 0.1627, 0.824, 0.0003], ["Ga", 0.9963, 0.9961, 0.0], ["Ga", 0.1634, 0.3302, 0.0015], ["Ga", 0.3328, 0.6634, 0.9997], ["Ga", 0.3281, 0.1605, 0.9989], ["Ga", 0.4959, 0.4969, 0.9995], ["Ga", 0.6621, 0.8278, 0.0001], ["Ga", 0.4975, 0.9978, 0.999], ["Ga", 0.6671, 0.3311, 0.0001], ["Ga", 0.8309, 0.6636, 0.0014], ["Ga", 0.8307, 0.1599, 0.001], ["N", 0.1657, 0.6613, 0.0148], ["N", 0.3296, 0.9944, 0.0138], ["N", 0.1644, 0.1621, 0.0144], ["N", 0.3321, 0.4982, 0.0154], ["N", 0.4976, 0.8328, 0.0142], ["N", 0.4966, 0.3285, 0.013], ["N", 0.6619, 0.6624, 0.0152], ["N", 0.8297, 0.9934, 0.0146], ["N", 0.6639, 0.1622, 0.0145], ["N", 0.8315, 0.4965, 0.0151], ["N", 0.9994, 0.8311, 0.0147], ["N", 0.9952, 0.328, 0.0154], ["Ga", 0.167, 0.6661, 0.0588], ["Ga", 0.3332, 0.9994, 0.0582], ["Ga", 0.1667, 0.166, 0.0585], ["Ga", 0.3338, 0.5004, 0.0588], ["Ga", 0.4998, 0.8336, 0.0583], ["Ga", 0.4995, 0.3329, 0.0579], ["Ga", 0.6657, 0.6662, 0.0588], ["Ga", 0.8329, 0.9989, 0.0587], ["Ga", 0.6661, 0.1658, 0.0585], ["Ga", 0.833, 0.4994, 0.0589], ["Ga", 0.0002, 0.8333, 0.0586], ["Ga", 0.9994, 0.3327, 0.059], ["N", 0.0, 0.5, 0.0732], ["N", 0.1667, 0.8333, 0.0732], ["N", 0.0, 0.0, 0.0732], ["N", 0.1667, 0.3333, 0.0732], ["N", 0.3333, 0.6667, 0.0732], ["N", 0.3333, 0.1667, 0.0732], ["N", 0.5, 0.5, 0.0732], ["N", 0.6667, 0.8333, 0.0732], ["N", 0.5, 0.0, 0.0732], ["N", 0.6667, 0.3333, 0.0732], ["N", 0.8333, 0.6667, 0.0732], ["N", 0.8333, 0.1667, 0.0732], ["Ga", 0.0, 0.5, 0.1174], ["Ga", 0.1667, 0.8333, 0.1174], ["Ga", 0.0, 0.0, 0.1174], ["Ga", 0.1667, 0.3333, 0.1174], ["Ga", 0.3333, 0.6667, 0.1174], ["Ga", 0.3333, 0.1667, 0.1174], ["Ga", 0.5, 0.5, 0.1174], ["Ga", 0.6667, 0.8333, 0.1174], ["Ga", 0.5, 0.0, 0.1174], ["Ga", 0.6667, 0.3333, 0.1174], ["Ga", 0.8333, 0.6667, 0.1174], ["Ga", 0.8333, 0.1667, 0.1174], ["N", 0.1667, 0.6667, 0.1319], ["N", 0.3333, 1.0, 0.1319], ["N", 0.1667, 0.1667, 0.1319], ["N", 0.3333, 0.5, 0.1319], ["N", 0.5, 0.8333, 0.1319], ["N", 0.5, 0.3333, 0.1319], ["N", 0.6667, 0.6667, 0.1319], ["N", 0.8333, 1.0, 0.1319], ["N", 0.6667, 0.1667, 0.1319], ["N", 0.8333, 0.5, 0.1319], ["N", 0.0, 0.8333, 0.1319], ["N", 1.0, 0.3333, 0.1319], ["Ga", 0.1667, 0.6667, 0.1762], ["Ga", 0.3333, 1.0, 0.1762], ["Ga", 0.1667, 0.1667, 0.1762], ["Ga", 0.3333, 0.5, 0.1762], ["Ga", 0.5, 0.8333, 0.1762], ["Ga", 0.5, 0.3333, 0.1762], ["Ga", 0.6667, 0.6667, 0.1762], ["Ga", 0.8333, 1.0, 0.1762], ["Ga", 0.6667, 0.1667, 0.1762], ["Ga", 0.8333, 0.5, 0.1762], ["Ga", 0.0, 0.8333, 0.1762], ["Ga", 1.0, 0.3333, 0.1762], ["N", 0.0, 0.5, 0.1906], ["N", 0.1667, 0.8333, 0.1906], ["N", 0.0, 0.0, 0.1906], ["N", 0.1667, 0.3333, 0.1906], ["N", 0.3333, 0.6667, 0.1906], ["N", 0.3333, 0.1667, 0.1906], ["N", 0.5, 0.5, 0.1906], ["N", 0.6667, 0.8333, 0.1906], ["N", 0.5, 0.0, 0.1906], ["N", 0.6667, 0.3333, 0.1906], ["N", 0.8333, 0.6667, 0.1906], ["N", 0.8333, 0.1667, 0.1906], ["Ga", 0.0, 0.5, 0.2349], ["Ga", 0.1667, 0.8333, 0.2349], ["Ga", 0.0, 0.0, 0.2349], ["Ga", 0.1667, 0.3333, 0.2349], ["Ga", 0.3333, 0.6667, 0.2349], ["Ga", 0.3333, 0.1667, 0.2349], ["Ga", 0.5, 0.5, 0.2349], ["Ga", 0.6667, 0.8333, 0.2349], ["Ga", 0.5, 0.0, 0.2349], ["Ga", 0.6667, 0.3333, 0.2349], ["Ga", 0.8333, 0.6667, 0.2349], ["Ga", 0.8333, 0.1667, 0.2349], ["N", 0.1667, 0.6667, 0.2494], ["N", 0.3333, 1.0, 0.2494], ["N", 0.1667, 0.1667, 0.2494], ["N", 0.3333, 0.5, 0.2494], ["N", 0.5, 0.8333, 0.2494], ["N", 0.5, 0.3333, 0.2494], ["N", 0.6667, 0.6667, 0.2494], ["N", 0.8333, 1.0, 0.2494], ["N", 0.6667, 0.1667, 0.2494], ["N", 0.8333, 0.5, 0.2494], ["N", 0.0, 0.8333, 0.2494], ["N", 1.0, 0.3333, 0.2494], ["H", 0.3333, 1.0, 0.2724], ["H", 0.1667, 0.1667, 0.2724], ["H", 0.3333, 0.5, 0.2724], ["H", 0.5, 0.8333, 0.2724], ["H", 0.6667, 0.6667, 0.2724], ["H", 0.6667, 0.1667, 0.2724], ["H", 0.8333, 0.5, 0.2724], ["H", 0.0, 0.8333, 0.2724], ["H", 1.0, 0.3333, 0.2724], ["O", 0.489, 0.5074, 0.9575], ["Zr", 0.7674, 0.1629, 0.7747], ["Sn", 0.9765, 0.1697, 0.6989], ["O", 0.8271, 0.299, 0.8597], ["Zr", 0.4434, 0.6152, 0.7685], ["O", 0.5149, 0.1432, 0.7261], ["O", 0.6604, 0.1119, 0.8164], ["O", 0.0022, 0.5976, 0.7274], ["O", 0.6789, 0.9871, 0.7404], ["O", 0.661, 0.2677, 0.776], ["O", 0.8384, 0.1537, 0.9591], ["O", 0.8226, 0.7499, 0.7305], ["O", 0.4899, 0.8454, 0.8589], ["O", 0.3128, 0.033, 0.9034], ["O", 0.3371, 0.1793, 0.6758], ["O", 0.8424, 0.1998, 0.6755], ["Zr", 0.303, 0.4815, 0.9332], ["O", 0.6296, 0.3861, 0.8402], ["Zr", 0.3002, 0.2044, 0.8836], ["O", 0.8596, 0.6085, 0.8503], ["Zr", 0.0529, 0.3947, 0.8702], ["O", 0.4807, 0.486, 0.6748], ["O", 0.6455, 0.8182, 0.9582], ["Zr", 0.5026, 0.8372, 0.9296], ["Zr", 0.3181, 0.3345, 0.7003], ["O", 0.9464, 0.0475, 0.7361], ["O", 0.3423, 0.2393, 0.8401], ["Sn", 0.9656, 0.0564, 0.8243], ["Sn", 0.4774, 0.6588, 0.8581], ["O", 0.9485, 0.2408, 0.9065], ["O", 0.6557, 0.6976, 0.7811], ["Sn", 0.9684, 0.7265, 0.7541], ["O", 0.3803, 0.051, 0.7885], ["O", 0.2722, 0.345, 0.9014], ["Zr", 0.695, 0.0913, 0.8636], ["O", 0.0676, 0.5321, 0.8411], ["Sn", 0.1225, 0.0667, 0.7559], ["O", 0.3425, 0.6713, 0.958], ["Zr", 0.8878, 0.0462, 0.9222], ["O", 0.97, 0.8897, 0.777], ["Sn", 0.3373, 0.8949, 0.869], ["O", 0.0111, 0.0337, 0.677], ["O", 0.0425, 0.7808, 0.9034], ["O", 0.998, 0.9992, 0.9578], ["Zr", 0.0857, 0.4097, 0.7542], ["O", 0.2442, 0.5845, 0.7355], ["Zr", 0.7214, 0.4072, 0.8803], ["O", 0.893, 0.2959, 0.7303], ["Zr", 0.875, 0.7764, 0.8746], ["O", 0.1623, 0.3305, 0.6744], ["O", 0.2044, 0.835, 0.8362], ["Zr", 0.6523, 0.6131, 0.7043], ["O", 0.6824, 0.3257, 0.6731], ["O", 0.14, 0.7995, 0.9584], ["O", 0.673, 0.3114, 0.9584], ["O", 0.5022, 0.3047, 0.9014], ["Sn", 0.0248, 0.6647, 0.8228], ["O", 0.3607, 0.8548, 0.7259], ["O", 0.9527, 0.3095, 0.7882], ["O", 0.9872, 0.9028, 0.8415], ["Zr", 0.6708, 0.6533, 0.9341], ["Sn", 0.2723, 0.3584, 0.8203], ["O", 0.3208, 0.1287, 0.9568], ["Sn", 0.5383, 0.8653, 0.7037], ["O", 0.466, 0.4586, 0.7329], ["O", 0.1898, 0.8376, 0.6786], ["O", 0.0858, 0.2494, 0.8444], ["O", 0.675, 0.2167, 0.9059], ["Zr", 0.8339, 0.4084, 0.7008], ["O", 0.7051, 0.4627, 0.7261], ["Zr", 0.536, 0.3121, 0.7481], ["O", 0.4666, 0.5501, 0.8164], ["Zr", 0.5282, 0.1991, 0.8152], ["O", 0.8102, 0.659, 0.9611], ["O", 0.1645, 0.5217, 0.9081], ["O", 0.9933, 0.4902, 0.9594], ["O", 0.6744, 0.6933, 0.8505], ["O", 0.494, 0.9914, 0.6772], ["Sn", 0.85, 0.316, 0.935], ["O", 0.4924, 0.6593, 0.9062], ["O", 0.8303, 0.0257, 0.8585], ["O", 0.2506, 0.4449, 0.7824], ["Sn", 0.186, 0.6716, 0.701], ["O", 0.3111, 0.7961, 0.9085], ["Sn", 0.7774, 0.8769, 0.7568], ["O", 0.1706, 0.9153, 0.7401], ["O", 0.1209, 0.7141, 0.7817], ["O", 0.0809, 0.0595, 0.9013], ["O", 0.1421, 0.2894, 0.7295], ["O", 0.7252, 0.5758, 0.8995], ["Zr", 0.133, 0.9584, 0.9323], ["O", 0.514, 0.3725, 0.7903], ["O", 0.3527, 0.6919, 0.6775], ["O", 0.1399, 0.1621, 0.7953], ["Zr", 0.341, 0.0284, 0.7047], ["O", 0.8582, 0.6101, 0.7917], ["O", 0.424, 0.7719, 0.7843], ["Zr", 0.6693, 0.5625, 0.8143], ["O", 0.1728, 0.3456, 0.9612], ["O", 0.307, 0.1829, 0.7331], ["Sn", 0.0957, 0.6467, 0.9252], ["O", 0.9139, 0.4792, 0.9045], ["O", 0.2827, 0.4957, 0.8547], ["Sn", 0.5, 0.1673, 0.9326], ["O", 0.4889, 0.0886, 0.8575], ["O", 0.6589, 0.8139, 0.6774], ["O", 0.8109, 0.8396, 0.9108], ["O", 0.7919, 0.622, 0.675], ["O", 0.8188, 0.012, 0.7926], ["O", 0.5584, 0.7222, 0.7295], ["Zr", 0.319, 0.8641, 0.772], ["O", 0.6753, 0.9848, 0.9082], ["O", 0.0205, 0.5151, 0.6753], ["O", 0.4955, 0.9995, 0.9558]]}, "structure_after_r2scan": {"lattice_angstrom": [[9.567, 5.524, 0.0], [-9.567, 5.524, 0.0], [0.0, 0.0, 44.228]], "sites_fractional": [["Ga", 0.0049, 0.5032, 0.6334], ["Ga", 0.1696, 0.8359, 0.6358], ["Ga", 0.0037, 0.0022, 0.6352], ["Ga", 0.167, 0.3346, 0.6312], ["Ga", 0.3394, 0.6723, 0.6355], ["Ga", 0.3359, 0.1715, 0.6331], ["Ga", 0.5015, 0.5017, 0.6326], ["Ga", 0.6702, 0.8347, 0.6354], ["Ga", 0.5029, 0.0023, 0.635], ["Ga", 0.6705, 0.3341, 0.6332], ["Ga", 0.8314, 0.6629, 0.6356], ["Ga", 0.8331, 0.1679, 0.6344], ["N", 0.1723, 0.6713, 0.6204], ["N", 0.3355, 0.003, 0.6207], ["N", 0.1693, 0.1679, 0.6186], ["N", 0.3349, 0.5044, 0.6196], ["N", 0.5045, 0.8367, 0.6203], ["N", 0.5038, 0.336, 0.6193], ["N", 0.6684, 0.6686, 0.6198], ["N", 0.8356, 0.0008, 0.6204], ["N", 0.6672, 0.1653, 0.6193], ["N", 0.8381, 0.5022, 0.6193], ["N", 0.0006, 0.8322, 0.6216], ["N", 0.9998, 0.3347, 0.6192], ["Ga", 0.1678, 0.6676, 0.5761], ["Ga", 0.3337, 0.0001, 0.5761], ["Ga", 0.1667, 0.1661, 0.5752], ["Ga", 0.3337, 0.5014, 0.5755], ["Ga", 0.5009, 0.8339, 0.5762], ["Ga", 0.5007, 0.3336, 0.5754], ["Ga", 0.6675, 0.6676, 0.5759], ["Ga", 0.8335, 0.9999, 0.5763], ["Ga", 0.6666, 0.166, 0.5757], ["Ga", 0.8341, 0.5008, 0.5757], ["Ga", 0.9999, 0.8329, 0.5767], ["Ga", 0.9991, 0.3334, 0.5754], ["N", 0.0, 0.5, 0.5612], ["N", 0.1667, 0.8333, 0.5612], ["N", 0.0, 0.0, 0.5612], ["N", 0.1667, 0.3333, 0.5612], ["N", 0.3333, 0.6667, 0.5612], ["N", 0.3333, 0.1667, 0.5612], ["N", 0.5, 0.5, 0.5612], ["N", 0.6667, 0.8333, 0.5612], ["N", 0.5, 0.0, 0.5612], ["N", 0.6667, 0.3333, 0.5612], ["N", 0.8333, 0.6667, 0.5612], ["N", 0.8333, 0.1667, 0.5612], ["Ga", 0.0, 0.5, 0.5169], ["Ga", 0.1667, 0.8333, 0.5169], ["Ga", 0.0, 0.0, 0.5169], ["Ga", 0.1667, 0.3333, 0.5169], ["Ga", 0.3333, 0.6667, 0.5169], ["Ga", 0.3333, 0.1667, 0.5169], ["Ga", 0.5, 0.5, 0.5169], ["Ga", 0.6667, 0.8333, 0.5169], ["Ga", 0.5, 0.0, 0.5169], ["Ga", 0.6667, 0.3333, 0.5169], ["Ga", 0.8333, 0.6667, 0.5169], ["Ga", 0.8333, 0.1667, 0.5169], ["N", 0.1667, 0.6667, 0.5025], ["N", 0.3333, 1.0, 0.5025], ["N", 0.1667, 0.1667, 0.5025], ["N", 0.3333, 0.5, 0.5025], ["N", 0.5, 0.8333, 0.5025], ["N", 0.5, 0.3333, 0.5025], ["N", 0.6667, 0.6667, 0.5025], ["N", 0.8333, 1.0, 0.5025], ["N", 0.6667, 0.1667, 0.5025], ["N", 0.8333, 0.5, 0.5025], ["N", 0.0, 0.8333, 0.5025], ["N", 1.0, 0.3333, 0.5025], ["Ga", 0.1667, 0.6667, 0.4582], ["Ga", 0.3333, 1.0, 0.4582], ["Ga", 0.1667, 0.1667, 0.4582], ["Ga", 0.3333, 0.5, 0.4582], ["Ga", 0.5, 0.8333, 0.4582], ["Ga", 0.5, 0.3333, 0.4582], ["Ga", 0.6667, 0.6667, 0.4582], ["Ga", 0.8333, 1.0, 0.4582], ["Ga", 0.6667, 0.1667, 0.4582], ["Ga", 0.8333, 0.5, 0.4582], ["Ga", 0.0, 0.8333, 0.4582], ["Ga", 1.0, 0.3333, 0.4582], ["N", 0.0, 0.5, 0.4437], ["N", 0.1667, 0.8333, 0.4437], ["N", 0.0, 0.0, 0.4437], ["N", 0.1667, 0.3333, 0.4437], ["N", 0.3333, 0.6667, 0.4437], ["N", 0.3333, 0.1667, 0.4437], ["N", 0.5, 0.5, 0.4437], ["N", 0.6667, 0.8333, 0.4437], ["N", 0.5, 0.0, 0.4437], ["N", 0.6667, 0.3333, 0.4437], ["N", 0.8333, 0.6667, 0.4437], ["N", 0.8333, 0.1667, 0.4437], ["Ga", 0.0, 0.5, 0.3995], ["Ga", 0.1667, 0.8333, 0.3995], ["Ga", 0.0, 0.0, 0.3995], ["Ga", 0.1667, 0.3333, 0.3995], ["Ga", 0.3333, 0.6667, 0.3995], ["Ga", 0.3333, 0.1667, 0.3995], ["Ga", 0.5, 0.5, 0.3995], ["Ga", 0.6667, 0.8333, 0.3995], ["Ga", 0.5, 0.0, 0.3995], ["Ga", 0.6667, 0.3333, 0.3995], ["Ga", 0.8333, 0.6667, 0.3995], ["Ga", 0.8333, 0.1667, 0.3995], ["N", 0.1667, 0.6667, 0.385], ["N", 0.3333, 1.0, 0.385], ["N", 0.1667, 0.1667, 0.385], ["N", 0.3333, 0.5, 0.385], ["N", 0.5, 0.8333, 0.385], ["N", 0.5, 0.3333, 0.385], ["N", 0.6667, 0.6667, 0.385], ["N", 0.8333, 1.0, 0.385], ["N", 0.6667, 0.1667, 0.385], ["N", 0.8333, 0.5, 0.385], ["N", 0.0, 0.8333, 0.385], ["N", 1.0, 0.3333, 0.385], ["H", 0.3333, 1.0, 0.362], ["H", 0.1667, 0.1667, 0.362], ["H", 0.3333, 0.5, 0.362], ["H", 0.5, 0.8333, 0.362], ["H", 0.6667, 0.6667, 0.362], ["H", 0.6667, 0.1667, 0.362], ["H", 0.8333, 0.5, 0.362], ["H", 0.0, 0.8333, 0.362], ["H", 1.0, 0.3333, 0.362], ["Ga", 0.999, 0.4985, 0.0012], ["Ga", 0.1629, 0.8269, 0.0003], ["Ga", 0.9963, 0.9986, 0.0001], ["Ga", 0.1638, 0.3324, 0.0011], ["Ga", 0.3331, 0.6664, 0.9998], ["Ga", 0.3285, 0.1632, 0.9993], ["Ga", 0.496, 0.4995, 0.9993], ["Ga", 0.662, 0.8305, 0.0002], ["Ga", 0.4978, 0.0008, 0.9992], ["Ga", 0.6674, 0.3336, 0.0005], ["Ga", 0.8309, 0.6657, 0.0012], ["Ga", 0.8312, 0.1628, 0.0009], ["N", 0.1659, 0.664, 0.0147], ["N", 0.3299, 0.9968, 0.0139], ["N", 0.1645, 0.1646, 0.0144], ["N", 0.3322, 0.5004, 0.0151], ["N", 0.4978, 0.8354, 0.0142], ["N", 0.4972, 0.3314, 0.013], ["N", 0.6621, 0.6648, 0.015], ["N", 0.8298, 0.9961, 0.0145], ["N", 0.6645, 0.1647, 0.0145], ["N", 0.8322, 0.4991, 0.015], ["N", 0.9993, 0.8333, 0.0145], ["N", 0.9961, 0.3307, 0.0152], ["Ga", 0.167, 0.6664, 0.0588], ["Ga", 0.3331, 0.9996, 0.0583], ["Ga", 0.1666, 0.1664, 0.0585], ["Ga", 0.3337, 0.5005, 0.0587], ["Ga", 0.4997, 0.8339, 0.0584], ["Ga", 0.4995, 0.3334, 0.0581], ["Ga", 0.6657, 0.6664, 0.0587], ["Ga", 0.8329, 0.9993, 0.0587], ["Ga", 0.6662, 0.1661, 0.0586], ["Ga", 0.8332, 0.4999, 0.0589], ["Ga", 0.0001, 0.8336, 0.0586], ["Ga", 0.9996, 0.3331, 0.0589], ["N", 0.0, 0.5, 0.0732], ["N", 0.1667, 0.8333, 0.0732], ["N", 0.0, 0.0, 0.0732], ["N", 0.1667, 0.3333, 0.0732], ["N", 0.3333, 0.6667, 0.0732], ["N", 0.3333, 0.1667, 0.0732], ["N", 0.5, 0.5, 0.0732], ["N", 0.6667, 0.8333, 0.0732], ["N", 0.5, 0.0, 0.0732], ["N", 0.6667, 0.3333, 0.0732], ["N", 0.8333, 0.6667, 0.0732], ["N", 0.8333, 0.1667, 0.0732], ["Ga", 0.0, 0.5, 0.1174], ["Ga", 0.1667, 0.8333, 0.1174], ["Ga", 0.0, 0.0, 0.1174], ["Ga", 0.1667, 0.3333, 0.1174], ["Ga", 0.3333, 0.6667, 0.1174], ["Ga", 0.3333, 0.1667, 0.1174], ["Ga", 0.5, 0.5, 0.1174], ["Ga", 0.6667, 0.8333, 0.1174], ["Ga", 0.5, 0.0, 0.1174], ["Ga", 0.6667, 0.3333, 0.1174], ["Ga", 0.8333, 0.6667, 0.1174], ["Ga", 0.8333, 0.1667, 0.1174], ["N", 0.1667, 0.6667, 0.1319], ["N", 0.3333, 1.0, 0.1319], ["N", 0.1667, 0.1667, 0.1319], ["N", 0.3333, 0.5, 0.1319], ["N", 0.5, 0.8333, 0.1319], ["N", 0.5, 0.3333, 0.1319], ["N", 0.6667, 0.6667, 0.1319], ["N", 0.8333, 1.0, 0.1319], ["N", 0.6667, 0.1667, 0.1319], ["N", 0.8333, 0.5, 0.1319], ["N", 0.0, 0.8333, 0.1319], ["N", 1.0, 0.3333, 0.1319], ["Ga", 0.1667, 0.6667, 0.1762], ["Ga", 0.3333, 1.0, 0.1762], ["Ga", 0.1667, 0.1667, 0.1762], ["Ga", 0.3333, 0.5, 0.1762], ["Ga", 0.5, 0.8333, 0.1762], ["Ga", 0.5, 0.3333, 0.1762], ["Ga", 0.6667, 0.6667, 0.1762], ["Ga", 0.8333, 1.0, 0.1762], ["Ga", 0.6667, 0.1667, 0.1762], ["Ga", 0.8333, 0.5, 0.1762], ["Ga", 0.0, 0.8333, 0.1762], ["Ga", 1.0, 0.3333, 0.1762], ["N", 0.0, 0.5, 0.1906], ["N", 0.1667, 0.8333, 0.1906], ["N", 0.0, 0.0, 0.1906], ["N", 0.1667, 0.3333, 0.1906], ["N", 0.3333, 0.6667, 0.1906], ["N", 0.3333, 0.1667, 0.1906], ["N", 0.5, 0.5, 0.1906], ["N", 0.6667, 0.8333, 0.1906], ["N", 0.5, 0.0, 0.1906], ["N", 0.6667, 0.3333, 0.1906], ["N", 0.8333, 0.6667, 0.1906], ["N", 0.8333, 0.1667, 0.1906], ["Ga", 0.0, 0.5, 0.2349], ["Ga", 0.1667, 0.8333, 0.2349], ["Ga", 0.0, 0.0, 0.2349], ["Ga", 0.1667, 0.3333, 0.2349], ["Ga", 0.3333, 0.6667, 0.2349], ["Ga", 0.3333, 0.1667, 0.2349], ["Ga", 0.5, 0.5, 0.2349], ["Ga", 0.6667, 0.8333, 0.2349], ["Ga", 0.5, 0.0, 0.2349], ["Ga", 0.6667, 0.3333, 0.2349], ["Ga", 0.8333, 0.6667, 0.2349], ["Ga", 0.8333, 0.1667, 0.2349], ["N", 0.1667, 0.6667, 0.2494], ["N", 0.3333, 1.0, 0.2494], ["N", 0.1667, 0.1667, 0.2494], ["N", 0.3333, 0.5, 0.2494], ["N", 0.5, 0.8333, 0.2494], ["N", 0.5, 0.3333, 0.2494], ["N", 0.6667, 0.6667, 0.2494], ["N", 0.8333, 1.0, 0.2494], ["N", 0.6667, 0.1667, 0.2494], ["N", 0.8333, 0.5, 0.2494], ["N", 0.0, 0.8333, 0.2494], ["N", 1.0, 0.3333, 0.2494], ["H", 0.3333, 1.0, 0.2724], ["H", 0.1667, 0.1667, 0.2724], ["H", 0.3333, 0.5, 0.2724], ["H", 0.5, 0.8333, 0.2724], ["H", 0.6667, 0.6667, 0.2724], ["H", 0.6667, 0.1667, 0.2724], ["H", 0.8333, 0.5, 0.2724], ["H", 0.0, 0.8333, 0.2724], ["H", 1.0, 0.3333, 0.2724], ["O", 0.4892, 0.5137, 0.9573], ["Zr", 0.7604, 0.172, 0.7742], ["Sn", 0.9844, 0.1575, 0.6962], ["O", 0.824, 0.3071, 0.8595], ["Zr", 0.4413, 0.623, 0.769], ["O", 0.5101, 0.1478, 0.7278], ["O", 0.6558, 0.1199, 0.8166], ["O", 0.9993, 0.6279, 0.7243], ["O", 0.6792, 0.9954, 0.7403], ["O", 0.658, 0.2806, 0.7773], ["O", 0.8387, 0.1604, 0.959], ["O", 0.8167, 0.7592, 0.7309], ["O", 0.4875, 0.8544, 0.8589], ["O", 0.3143, 0.0406, 0.9039], ["O", 0.3413, 0.1863, 0.6757], ["O", 0.8374, 0.1721, 0.6761], ["Zr", 0.3029, 0.4887, 0.9334], ["O", 0.6276, 0.3959, 0.8408], ["Zr", 0.3012, 0.2136, 0.884], ["O", 0.8581, 0.6194, 0.85], ["Zr", 0.0491, 0.4059, 0.87], ["O", 0.4821, 0.491, 0.6745], ["O", 0.6447, 0.8238, 0.9582], ["Zr", 0.5027, 0.8447, 0.9299], ["Zr", 0.32, 0.3416, 0.6997], ["O", 0.9488, 0.0503, 0.7355], ["O", 0.3401, 0.25, 0.8404], ["Sn", 0.9621, 0.0692, 0.8244], ["Sn", 0.4748, 0.6674, 0.8586], ["O", 0.9465, 0.2489, 0.9062], ["O", 0.6523, 0.7072, 0.7814], ["Sn", 0.966, 0.7396, 0.7543], ["O", 0.3765, 0.062, 0.7887], ["O", 0.2815, 0.3613, 0.9002], ["Zr", 0.6924, 0.0997, 0.8636], ["O", 0.0622, 0.5402, 0.8402], ["Sn", 0.125, 0.0761, 0.7569], ["O", 0.3422, 0.6767, 0.958], ["Zr", 0.8878, 0.0546, 0.9223], ["O", 0.9699, 0.9002, 0.7774], ["Sn", 0.3361, 0.9045, 0.8697], ["O", 0.0205, 0.0214, 0.676], ["O", 0.0422, 0.7896, 0.9035], ["O", 0.9967, 0.0038, 0.9579], ["Zr", 0.0786, 0.4032, 0.7538], ["O", 0.2236, 0.5847, 0.7356], ["Zr", 0.7192, 0.4152, 0.8805], ["O", 0.8836, 0.3222, 0.7325], ["Zr", 0.873, 0.7865, 0.8742], ["O", 0.162, 0.3243, 0.6729], ["O", 0.2007, 0.8439, 0.8375], ["Zr", 0.6479, 0.6228, 0.7044], ["O", 0.6933, 0.3277, 0.6733], ["O", 0.1417, 0.8071, 0.9582], ["O", 0.673, 0.3166, 0.9587], ["O", 0.5036, 0.312, 0.902], ["Sn", 0.0234, 0.677, 0.8227], ["O", 0.3586, 0.8606, 0.7258], ["O", 0.9492, 0.3015, 0.7884], ["O", 0.9822, 0.9135, 0.841], ["Zr", 0.6715, 0.6608, 0.9344], ["Sn", 0.2697, 0.3692, 0.8209], ["O", 0.3216, 0.1352, 0.9571], ["Sn", 0.5385, 0.8739, 0.7036], ["O", 0.4614, 0.468, 0.733], ["O", 0.1935, 0.8458, 0.678], ["O", 0.0826, 0.2612, 0.8445], ["O", 0.6743, 0.2235, 0.9062], ["Zr", 0.8337, 0.4344, 0.7022], ["O", 0.6961, 0.4727, 0.7269], ["Zr", 0.5304, 0.3199, 0.7492], ["O", 0.465, 0.5597, 0.8172], ["Zr", 0.5243, 0.2081, 0.8159], ["O", 0.8107, 0.6628, 0.9608], ["O", 0.1637, 0.5295, 0.9081], ["O", 0.9933, 0.496, 0.9592], ["O", 0.6724, 0.7032, 0.8506], ["O", 0.4953, 0.9986, 0.6773], ["Sn", 0.8495, 0.3232, 0.935], ["O", 0.4923, 0.6676, 0.9062], ["O", 0.8279, 0.0342, 0.8588], ["O", 0.2503, 0.4521, 0.7823], ["Sn", 0.1841, 0.6793, 0.7007], ["O", 0.3108, 0.802, 0.9086], ["Sn", 0.7763, 0.8869, 0.7575], ["O", 0.1729, 0.9284, 0.7402], ["O", 0.1185, 0.7285, 0.7819], ["O", 0.0841, 0.0711, 0.9017], ["O", 0.1377, 0.2915, 0.7278], ["O", 0.7239, 0.5846, 0.8992], ["Zr", 0.133, 0.9659, 0.9325], ["O", 0.5091, 0.383, 0.7908], ["O", 0.3507, 0.6958, 0.6777], ["O", 0.1378, 0.1724, 0.7955], ["Zr", 0.3402, 0.0353, 0.7047], ["O", 0.8548, 0.6202, 0.7914], ["O", 0.4182, 0.7788, 0.7836], ["Zr", 0.6678, 0.5719, 0.8146], ["O", 0.1734, 0.3478, 0.9606], ["O", 0.3054, 0.1932, 0.733], ["Sn", 0.0952, 0.6546, 0.9252], ["O", 0.9141, 0.4873, 0.9043], ["O", 0.278, 0.509, 0.8544], ["Sn", 0.5003, 0.174, 0.9331], ["O", 0.486, 0.0973, 0.8578], ["O", 0.656, 0.8152, 0.6775], ["O", 0.8121, 0.8485, 0.911], ["O", 0.7886, 0.6207, 0.6758], ["O", 0.8144, 0.0193, 0.7926], ["O", 0.5498, 0.7281, 0.7295], ["Zr", 0.3169, 0.8753, 0.7716], ["O", 0.674, 0.9908, 0.9082], ["O", 0.0209, 0.5195, 0.6757], ["O", 0.4964, 0.006, 0.956]]}, "definitions": "The barrier for holes is the channel's valence edge less the insulator's, and that for electrons is the insulator's conduction edge less the channel's. By our own rule, the glass's valence edge passes over one filled level for every 20 anions, which in oxides usually puts it 0.2 to 0.7 eV under the highest, and with nitrogen can put it further. Its conduction edge passes over up to as many empty levels that are spread over fewer than ten atoms.", "run_times": ["r²SCAN and HSE06 on the channel's crystal (4 atoms): 11 s on 16 vCPUs (Intel Xeon).", "melt, quench and vibrations of the glass with PET-MAD, 6 runs (105 atoms): 2,635 to 2,782 s each on 4 vCPUs (AMD EPYC).", "r²SCAN relaxation of the glass in the DFT code, 6 runs (105 atoms): 156 to 496 s each on 16 vCPUs (AMD EPYC, Intel Xeon).", "levels of the glass in the DFT code, once with HSE06 and twice with dielectric-dependent PBE0, 6 runs (105 atoms): 268 to 823 s each on 16 vCPUs (AMD EPYC, Intel Xeon).", "melt and quench of the insulator on the channel with PET-MAD, 10 runs (282 atoms): 1,412 to 3,982 s each on 16 vCPUs (AMD EPYC).", "r²SCAN relaxation of the stack in the DFT code, 10 runs (372 atoms): 296 to 666 s each on 16 vCPUs (AMD EPYC, Intel Xeon)."]}